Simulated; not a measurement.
{"formula": "Cs3Cu2Cl7", "space_group": "Ccce", "property": "electric field gradients and quadrupole couplings", "method": {"name": "r²SCAN+U+rVV10 (U = 3 eV on Cu)", "program": "dft", "known_error": "In our tests on 74 crystals, none a known magnet or with a U, 83 quadrupole couplings lay typically 10% from the measured ones, but small ones can be far off, and in four salts with nearly degenerate d orbitals Fe's Mössbauer splittings were mostly 1.6 to 3 times too large."}, "notes": ["The gradients are for atoms at rest. Vzz is the tensor's principal value of largest size. A coupling is the size of eQVzz/h, for the isotope's tabulated quadrupole moment Q (Stone, IAEA, INDC(NDS)-0833, 2021). A site's number counts its element's sites in the structure's order.", "The gradients are those of the magnetic state, whose order, uneven filling of the orbitals or slight distortion can give a site a gradient or an asymmetry that the structure's symmetry forbids. Where it makes a site's atoms differ, the largest is given. An NQR line leaves out the hyperfine field of that order, which would split it.", "The remaining notes are on the crystal's structure and ground state.", "In our tests on five chlorides and bromides, the gap in r²SCAN with a U was up to 1.5 eV too narrow.", "r²SCAN+U+rVV10 can choose the wrong magnetic order, or give one to a crystal that really has none."], "caution": "The crystal's structure or ground state is in some doubt; see the notes after the results.", "structure": {"origin_choice": 2, "cell": {"a": 7.287, "b": 25.693, "c": 7.287}, "sites": [["Cs", "4a", 0, 0.25, 0.25], ["Cs", "8f", 0, 0.0693, 0.25], ["Cu", "8f", 0, 0.6562, 0.25], ["Cl", "4b", 0, 0.25, 0.75], ["Cl", "8f", 0, 0.5652, 0.25], ["Cl", "16i", 0.2176, 0.1581, 0.5324]], "relaxed_in": "r²SCAN+U+rVV10 (U = 3 eV on Cu)", "starting_structure": "a guess, made by putting other elements into another crystal's structure, and relaxing or resizing it with learned potentials"}, "values": {"sites": {"Cs1": {"Vzz_1e21_V_per_m2": 0.84, "asymmetry": 0.0, "isotope": "133Cs", "quadrupole_coupling_size_MHz": 0.07, "highest_NQR_line_MHz": 0.015}, "Cs2": {"Vzz_1e21_V_per_m2": 0.102, "asymmetry": 0.38, "isotope": "133Cs", "quadrupole_coupling_size_MHz": 0.0084, "highest_NQR_line_MHz": 0.0018}, "Cu": {"Vzz_1e21_V_per_m2": -11.4, "asymmetry": 0.13, "Vzz_axis": "at 90° to its shortest bond (to Cl)", "isotope": "63Cu", "quadrupole_coupling_size_MHz": 60.7, "highest_NQR_line_MHz": 30.4}, "Cl1": {"Vzz_1e21_V_per_m2": 22.3, "asymmetry": 0.0, "isotope": "35Cl", "quadrupole_coupling_size_MHz": 44.1, "highest_NQR_line_MHz": 22.1}, "Cl2": {"Vzz_1e21_V_per_m2": 12.5, "asymmetry": 0.2, "isotope": "35Cl", "quadrupole_coupling_size_MHz": 24.7, "highest_NQR_line_MHz": 12.4}, "Cl3": {"Vzz_1e21_V_per_m2": 15.7, "asymmetry": 0.18, "isotope": "35Cl", "quadrupole_coupling_size_MHz": 31.1, "highest_NQR_line_MHz": 15.6}}}, "ground_state": {"method": "r²SCAN+U+rVV10", "program": "dft", "energy_above_hull_meV_per_atom": 3, "magnetic_order": "antiferromagnetic"}, "notes_on_the_results": {"notes": ["Among the atoms of Cu, Vzz lies along 2 different directions.", "By Löwdin's projections, Cu's d orbitals hold 9.44 electrons, and dxy + dx²−y² − (dxz + dyz)/2 − dz² is −0.49, with z along the axis of Vzz. These counts move charge from anions to cations, so they compare only between sites with like neighbours, and to about 0.03 electron. A positive imbalance makes Vzz more positive, but uneven p orbitals, which aren't counted, often outweigh it.", "The remaining notes are on the crystal's structure and ground state.", "The electrons with a U may settle in several states, and this is the lowest that a search found in this cell."]}, "run_times": {"this_property": ["r²SCAN+U+rVV10 single point with electric field gradients (24 atoms, 75 k-points, spin-polarised): 93 s on 16 vCPUs (Intel Xeon).", "r²SCAN+U+rVV10 single point (24 atoms, 75 k-points, spin-polarised): 99 s on 16 vCPUs (Intel Xeon).", "Together these used 51 vCPU-minutes."]}}